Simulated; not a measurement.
{"material": "Fm-3m NdSb(100) on Pnma PtSi(011)", "family": "joints between two conductors", "design": {"substrate": "PtSi", "film": "NdSb", "fit": 1}, "method": "One abrupt interface between two stoichiometric slabs in vacuum, at 0 K, with the film strained to the substrate. Indices are on the axes of each space group's standard setting. Each crystal was relaxed beforehand in r²SCAN+rVV10 in VASP. The learned potential PET-MAD ranked its faces and endings, and with D3 chose the arrangement, and but for magnetic metals and some other magnets set the film's thinning and inner displacements and each slab's far face, which DFT holds as they are. r²SCAN+rVV10 in our DFT code (PAW, 480 eV, dipole correction) relaxed up to 6 Å on each side of the interface, and the same atoms of each slab alone, for up to three pairs of endings. The values are those of the pair with the highest work of separation less the cost of its two cuts, which is the potential's less what the bare slabs gain in DFT.", "check_against_measurements": {"summary": "The works were compared with published values for 30 pairs. The 6 pairs of solid elements, whose values rest on estimated surface energies, were 0.27 J/m² off (root mean square), but the 24 of a metal on a carbide, nitride or boride, mostly measured as liquid drops and then raised by 28% (the median by which the solid metals' calculated surface energies exceed their liquids' measured surface tensions), were 1.3 J/m² too high on average, and their differences hardly beat predicting none (1.15 against 1.26 J/m²). The work functions of 41 faces, nearly all of elements, were 0.31 eV off, and 0.11 eV too low on average. Works between other compounds, and the distance, are unchecked. About a fifth of the library was added after this comparison: most of its magnets, ordered alloys and semimetals, every crystal of over 24 atoms, and those with Pr, Nd or a noble gas.", "properties": {"work of separation": {"bar": "missed, with an error in a change of 1.18 J/m², against a bar of 0.45 and 1.44 for predicting no change", "least_change_taken_as_resolved": "1.45 J/m²"}, "contact potential": {"bar": "missed, with an error in a change of 0.41 eV, against a bar of 0.30 and 0.82 for predicting no change", "least_change_taken_as_resolved": "0.45 eV"}}}, "warnings": ["The 4f electrons of Nd are held in the core, as for a trivalent atom, by pslibrary's PAW files with an added f projector that was set by agreement with VASP.", "Nothing tests how far the two crystals would react in time, or whether this interface could be grown. Other faces, endings or oxygen contents can give very different values."], "caution": "Some of these results are doubtful; see the notes after them.", "substrate": {"formula": "PtSi", "space_group": "Pnma", "lattice_lengths_A": [5.611, 3.606, 5.932], "face": "(011)", "cells_in_the_ending": 1, "outer_planes_before_relaxing": "Si₂, Pt₂ at 0.9 Å, Pt₂ at 1.2 Å, Si₂ at 2.1 Å", "on_the_relaxed_bare_face": "each element's outermost atom lies at a depth of 0.0 Å for Si and 1.0 Å for Pt", "bare_work_function_eV": 5.03}, "film": {"formula": "NdSb", "space_group": "Fm-3m", "lattice_lengths_A": [6.386, 6.386, 6.386], "face": "(100)", "cells_in_the_ending": 1, "outer_planes_before_relaxing": "NdSb, NdSb at 3.2 Å", "on_the_relaxed_bare_face": "each element's outermost atom lies at a depth of 0.0 Å for Sb and 0.2 Å for Nd", "note": "The lattice lengths are the unstrained crystal's, and the bare levels the strained film's.", "bare_work_function_eV": 4.01}, "fit": "8 cells of NdSb(100) on 4 of PtSi(011), with [01-1] along [11-1], in 155.8 Å² and 192 atoms; the film is strained by +0.0% and −4.5% in the plane and +0.5% along its normal", "values": {"work_of_separation_J_per_m2": 1.43, "shortest_distance_across_A": 2.55, "contact_potential_eV": -1.02}, "standard_errors": {}, "definitions": {"work_of_separation_J_per_m2": "The energy to part the interface into two relaxed slabs, with the film still strained.", "shortest_distance_across_A": "The shortest distance between an atom of the substrate and one of the film.", "contact_potential_eV": "The film's work function less the substrate's, on the bare faces that join."}, "search": ["the learned potential PET-MAD, with D3's dispersion, relaxed 32 placings, and has a work of separation of 1.61 J/m² for this one", "PtSi ends, before relaxing and in one cell of its face, in Si₂, Pt₂ at 0.9 Å, Pt₂ at 1.2 Å, Si₂ at 2.1 Å", "NdSb ends, before relaxing and in one cell of its face, in NdSb, NdSb at 3.2 Å", "the potential has no spin, and was given La in place of Nd"], "other_endings": [], "bonding": "shortest distance across 2.55 Å (Sb–Si, the film's atom first); contacts within 1.17 times their covalent radii and 0.7 Å of both atoms' shortest: Sb–Si 3.9 per nm² at 2.55–2.76 Å, Nd–Si 4.5 per nm² at 2.84–3.23 Å, Sb–Pt 1.3 per nm² at 2.94–3.02 Å, Nd–Pt 7.7 per nm² at 3.14–3.68 Å", "structure": {"cell_A": [[5.611, 6.942, 0.0], [-11.221, 13.884, 0.0], [0.0, 0.0, 38.4]], "symbols": "Si Si Pt Pt Pt Pt Si Si Si Si Pt Pt Pt Pt Si Si Si Si Pt Pt Pt Pt Si Si Si Si Pt Pt Pt Pt Si Si Si Si Pt Pt Pt Pt Si Si Si Si Pt Pt Pt Pt Si Si Si Si Pt Pt Pt Pt Si Si Si Si Pt Pt Pt Pt Si Si Si Si Pt Pt Pt Pt Si Si Si Si Pt Pt Pt Pt Si Si Si Si Pt Pt Pt Pt Si Si Si Si Pt Pt Pt Pt Si Si Si Si Pt Pt Pt Pt Si Si Si Si Pt Pt Pt Pt Si Si Si Si Pt Pt Pt Pt Si Si Si Si Pt Pt Pt Pt Si Si Nd Sb Nd Sb Nd Sb Nd Sb Nd Sb Nd Sb Nd Sb Nd Sb Nd Sb Nd Sb Nd Sb Nd Sb Nd Sb Nd Sb Nd Sb Nd Sb Nd Sb Nd Sb Nd Sb Nd Sb Nd Sb Nd Sb Nd Sb Nd Sb Nd Sb Nd Sb Nd Sb Nd Sb Nd Sb Nd Sb Nd Sb Nd Sb", "substrate_atoms": 128, "positions_from_the_learned_potential_A": [[-0.97, 9.99, 7.61], [-1.84, 13.47, 7.61], [-2.81, 8.59, 8.42], [-0.0, 12.06, 8.42], [-2.77, 11.45, 8.65], [-5.66, 7.98, 8.66], [-4.6, 10.03, 9.39], [-3.83, 13.5, 9.39], [-1.03, 11.73, 10.54], [-1.77, 8.26, 10.54], [-2.81, 10.31, 11.41], [-0.0, 13.78, 11.41], [-2.83, 13.2, 11.67], [-5.59, 9.73, 11.67], [-4.62, 11.78, 12.54], [-3.8, 8.31, 12.54], [-1.01, 13.53, 13.6], [-1.79, 10.06, 13.6], [-2.79, 12.13, 14.46], [-0.01, 8.66, 14.47], [-2.8, 8.06, 14.7], [-5.62, 11.51, 14.73], [-4.6, 13.55, 15.63], [-3.82, 10.12, 15.51], [-0.91, 8.37, 16.75], [-1.73, 11.82, 16.74], [-2.78, 6.96, 17.44], [0.1, 10.41, 17.59], [-2.76, 9.76, 17.62], [-5.59, 13.25, 17.83], [-4.63, 8.41, 18.49], [-3.65, 11.83, 18.52], [-6.58, 9.99, 7.61], [-7.45, 13.47, 7.61], [-2.81, 15.53, 8.42], [-5.61, 12.06, 8.42], [-8.38, 11.45, 8.65], [-5.66, 14.92, 8.66], [-4.6, 16.97, 9.39], [-9.44, 13.5, 9.39], [-6.64, 11.73, 10.54], [-1.77, 15.2, 10.54], [-2.81, 17.25, 11.41], [-5.61, 13.78, 11.41], [-8.44, 13.2, 11.67], [-5.59, 16.67, 11.67], [-4.62, 18.73, 12.54], [-3.8, 15.25, 12.54], [-6.63, 13.5, 13.61], [-7.43, 10.04, 13.61], [-8.41, 12.12, 14.48], [-5.64, 8.64, 14.46], [-2.83, 14.98, 14.73], [-5.61, 18.49, 14.77], [-10.21, 13.57, 15.77], [-3.83, 17.05, 15.53], [-6.56, 8.31, 16.74], [-7.39, 11.82, 16.75], [-2.81, 13.86, 17.5], [-5.53, 10.43, 17.49], [-2.75, 16.67, 17.63], [-5.64, 20.27, 18.06], [-4.68, 15.41, 18.54], [-9.43, 11.72, 18.56], [-6.58, 16.93, 7.61], [3.78, 6.52, 7.61], [-8.42, 15.53, 8.42], [-5.61, 19.0, 8.42], [2.85, 4.51, 8.65], [-0.05, 1.03, 8.66], [1.01, 3.09, 9.39], [1.79, 6.56, 9.39], [-6.64, 18.67, 10.54], [-7.38, 15.2, 10.54], [-8.42, 17.25, 11.41], [-5.61, 20.72, 11.41], [2.78, 6.26, 11.67], [0.02, 2.78, 11.67], [0.99, 4.84, 12.54], [-9.41, 15.25, 12.54], [4.63, 6.57, 13.61], [-7.4, 16.98, 13.6], [2.82, 5.18, 14.39], [-5.64, 15.56, 14.45], [-8.45, 14.99, 14.76], [-0.01, 4.61, 14.72], [1.05, 6.65, 15.6], [1.77, 3.2, 15.48], [-6.59, 15.19, 16.71], [3.87, 4.92, 16.67], [-8.48, 13.81, 17.61], [-5.58, 17.36, 17.43], [-8.33, 16.65, 17.51], [0.04, 6.33, 17.76], [1.1, 1.62, 18.64], [1.92, 4.8, 18.45], [-0.97, 3.05, 7.61], [-1.84, 6.52, 7.61], [2.8, 8.59, 8.42], [-0.0, 5.12, 8.42], [-2.77, 4.51, 8.65], [-0.05, 7.98, 8.66], [1.01, 10.03, 9.39], [-3.83, 6.56, 9.39], [-1.03, 4.79, 10.54], [3.84, 8.26, 10.54], [2.81, 10.31, 11.41], [-0.0, 6.84, 11.41], [-2.83, 6.26, 11.67], [0.02, 9.73, 11.67], [0.99, 11.78, 12.54], [1.81, 8.31, 12.54], [-0.99, 6.6, 13.6], [-1.78, 3.1, 13.6], [-2.79, 5.19, 14.42], [-0.02, 1.68, 14.49], [2.81, 8.05, 14.69], [-0.0, 11.54, 14.75], [-4.56, 6.65, 15.55], [1.78, 10.12, 15.51], [-0.95, 1.36, 16.77], [-1.74, 4.9, 16.69], [2.79, 6.94, 17.45], [0.06, 3.48, 17.42], [2.86, 9.76, 17.6], [0.09, 13.23, 17.72], [1.04, 8.41, 18.61], [-3.55, 4.94, 18.54], [-5.59, 7.96, 30.6], [0.37, 11.86, 30.79], [0.37, 11.85, 27.43], [-5.59, 7.95, 27.41], [-5.54, 7.99, 24.17], [0.33, 11.87, 24.17], [0.24, 11.82, 20.96], [-5.4, 7.98, 20.94], [-2.78, 11.43, 30.6], [-2.43, 8.39, 30.79], [-2.43, 8.38, 27.43], [-2.78, 11.42, 27.41], [-2.83, 11.42, 24.19], [-2.4, 8.39, 24.05], [-2.2, 8.31, 20.5], [-2.93, 11.33, 20.98], [-6.29, 14.03, 30.6], [-5.94, 10.99, 30.79], [-5.94, 10.98, 27.43], [-6.29, 14.02, 27.41], [-6.25, 14.05, 24.06], [-5.98, 11.01, 24.06], [-6.06, 10.98, 20.56], [-6.24, 14.05, 20.66], [-3.48, 17.5, 30.6], [-3.14, 14.46, 30.79], [-3.13, 14.46, 27.43], [-3.48, 17.49, 27.41], [-3.51, 17.5, 24.19], [-3.09, 14.47, 24.07], [-3.03, 14.43, 20.73], [-3.56, 17.51, 20.96], [1.42, 2.75, 30.6], [-9.45, 13.6, 30.79], [-9.45, 13.59, 27.43], [1.42, 2.74, 27.41], [1.42, 2.74, 24.23], [-9.42, 13.59, 24.23], [-9.42, 13.62, 21.03], [1.38, 2.73, 21.09], [4.23, 6.22, 30.6], [-6.64, 17.07, 30.79], [-6.64, 17.06, 27.43], [4.23, 6.21, 27.41], [4.24, 6.22, 24.1], [-6.66, 17.07, 24.06], [-6.75, 17.14, 20.41], [4.27, 6.25, 20.84], [-2.08, 5.35, 30.6], [-1.73, 2.32, 30.79], [-1.73, 2.31, 27.43], [-2.08, 5.35, 27.41], [-2.11, 5.34, 24.16], [-1.73, 2.31, 24.12], [-1.66, 2.3, 20.39], [-2.22, 5.28, 20.95], [0.72, 8.82, 30.6], [1.07, 5.79, 30.79], [1.07, 5.78, 27.43], [0.72, 8.82, 27.41], [0.74, 8.82, 24.25], [1.06, 5.78, 24.2], [1.04, 5.79, 20.99], [0.88, 8.84, 21.15]], "relaxed_positions_A": [[-0.97, 9.99, 7.61], [-1.84, 13.47, 7.61], [-2.81, 8.59, 8.42], [-0.0, 12.06, 8.42], [-2.77, 11.45, 8.65], [-5.66, 7.98, 8.66], [-4.6, 10.03, 9.39], [-3.83, 13.5, 9.39], [-1.03, 11.73, 10.54], [-1.77, 8.26, 10.54], [-2.81, 10.31, 11.41], [-0.0, 13.78, 11.41], [-2.83, 13.2, 11.67], [-5.59, 9.73, 11.67], [-4.62, 11.78, 12.54], [-3.8, 8.31, 12.54], [-1.02, 13.56, 13.61], [-1.78, 10.09, 13.61], [-2.78, 12.14, 14.49], [-0.01, 8.69, 14.49], [-2.8, 8.09, 14.72], [-5.6, 11.56, 14.77], [-4.58, 13.58, 15.68], [-3.82, 10.14, 15.56], [-0.93, 8.42, 16.78], [-1.75, 11.86, 16.76], [-2.77, 7.01, 17.51], [0.09, 10.49, 17.54], [-2.76, 9.8, 17.67], [-5.57, 13.32, 17.9], [-4.62, 8.45, 18.54], [-3.67, 11.89, 18.56], [-6.58, 9.99, 7.61], [-7.45, 13.47, 7.61], [-2.81, 15.53, 8.42], [-5.61, 12.06, 8.42], [-8.38, 11.45, 8.65], [-5.66, 14.92, 8.66], [-4.6, 16.97, 9.39], [-9.44, 13.5, 9.39], [-6.64, 11.73, 10.54], [-1.77, 15.2, 10.54], [-2.81, 17.25, 11.41], [-5.61, 13.78, 11.41], [-8.44, 13.2, 11.67], [-5.59, 16.67, 11.67], [-4.62, 18.73, 12.54], [-3.8, 15.25, 12.54], [-6.63, 13.54, 13.62], [-7.41, 10.08, 13.62], [-8.4, 12.13, 14.5], [-5.64, 8.67, 14.48], [-2.84, 15.01, 14.74], [-5.6, 18.53, 14.78], [-10.2, 13.6, 15.77], [-3.83, 17.07, 15.55], [-6.54, 8.37, 16.75], [-7.35, 11.87, 16.78], [-2.79, 13.91, 17.55], [-5.53, 10.48, 17.57], [-2.74, 16.72, 17.62], [-5.64, 20.34, 18.12], [-4.64, 15.51, 18.59], [-9.44, 11.77, 18.53], [-6.58, 16.93, 7.61], [3.78, 6.52, 7.61], [-8.42, 15.53, 8.42], [-5.61, 19.0, 8.42], [2.85, 4.51, 8.65], [-0.05, 1.03, 8.66], [1.01, 3.09, 9.39], [1.79, 6.56, 9.39], [-6.64, 18.67, 10.54], [-7.38, 15.2, 10.54], [-8.42, 17.25, 11.41], [-5.61, 20.72, 11.41], [2.78, 6.26, 11.67], [0.02, 2.78, 11.67], [0.99, 4.84, 12.54], [-9.41, 15.25, 12.54], [4.63, 6.61, 13.61], [-7.38, 17.01, 13.6], [2.83, 5.2, 14.4], [-5.64, 15.58, 14.5], [-8.45, 15.02, 14.76], [-0.01, 4.64, 14.72], [1.08, 6.68, 15.6], [1.77, 3.22, 15.5], [-6.57, 15.24, 16.76], [3.85, 4.95, 16.7], [-8.47, 13.85, 17.61], [-5.59, 17.42, 17.47], [-8.34, 16.68, 17.54], [0.05, 6.37, 17.74], [1.06, 1.67, 18.63], [1.91, 4.83, 18.45], [-0.97, 3.05, 7.61], [-1.84, 6.52, 7.61], [2.8, 8.59, 8.42], [-0.0, 5.12, 8.42], [-2.77, 4.51, 8.65], [-0.05, 7.98, 8.66], [1.01, 10.03, 9.39], [-3.83, 6.56, 9.39], [-1.03, 4.79, 10.54], [3.84, 8.26, 10.54], [2.81, 10.31, 11.41], [-0.0, 6.84, 11.41], [-2.83, 6.26, 11.67], [0.02, 9.73, 11.67], [0.99, 11.78, 12.54], [1.81, 8.31, 12.54], [-1.0, 6.63, 13.6], [-1.78, 3.14, 13.6], [-2.78, 5.22, 14.44], [-0.03, 1.71, 14.52], [2.81, 8.09, 14.7], [0.01, 11.57, 14.74], [-4.55, 6.67, 15.57], [1.78, 10.15, 15.54], [-0.96, 1.41, 16.79], [-1.77, 4.94, 16.71], [2.8, 6.98, 17.47], [0.06, 3.52, 17.4], [2.86, 9.79, 17.65], [0.09, 13.3, 17.71], [1.04, 8.46, 18.57], [-3.59, 4.96, 18.54], [-5.61, 7.95, 30.45], [0.35, 11.86, 30.64], [0.35, 11.85, 27.28], [-5.61, 7.95, 27.25], [-5.59, 7.97, 24.1], [0.32, 11.85, 24.1], [0.27, 11.84, 20.98], [-5.59, 7.96, 20.91], [-2.81, 11.42, 30.45], [-2.46, 8.39, 30.64], [-2.46, 8.38, 27.28], [-2.81, 11.42, 27.25], [-2.84, 11.42, 24.12], [-2.44, 8.38, 24.04], [-2.4, 8.33, 20.79], [-2.83, 11.38, 20.95], [-6.31, 14.02, 30.45], [-5.96, 10.99, 30.64], [-5.96, 10.98, 27.28], [-6.31, 14.02, 27.25], [-6.28, 14.04, 24.03], [-5.97, 10.99, 24.02], [-5.99, 11.0, 20.72], [-6.34, 14.01, 20.74], [-3.51, 17.5, 30.45], [-3.16, 14.46, 30.64], [-3.16, 14.45, 27.28], [-3.51, 17.49, 27.25], [-3.52, 17.5, 24.1], [-3.14, 14.47, 24.05], [-3.17, 14.46, 20.81], [-3.49, 17.55, 20.92], [1.4, 2.74, 30.45], [-9.47, 13.59, 30.64], [-9.47, 13.58, 27.28], [1.4, 2.74, 27.25], [1.4, 2.72, 24.14], [-9.46, 13.58, 24.13], [-9.45, 13.63, 21.0], [1.34, 2.74, 21.07], [4.21, 6.22, 30.45], [-6.67, 17.06, 30.64], [-6.67, 17.05, 27.28], [4.21, 6.21, 27.25], [4.21, 6.2, 24.03], [-6.66, 17.06, 23.97], [-6.72, 17.06, 20.51], [4.24, 6.2, 20.72], [-2.11, 5.35, 30.45], [-1.76, 2.31, 30.64], [-1.76, 2.3, 27.28], [-2.11, 5.34, 27.25], [-2.13, 5.32, 24.08], [-1.76, 2.29, 24.01], [-1.74, 2.27, 20.57], [-2.18, 5.29, 20.89], [0.7, 8.82, 30.45], [1.05, 5.78, 30.64], [1.05, 5.77, 27.28], [0.7, 8.81, 27.25], [0.71, 8.8, 24.16], [1.04, 5.75, 24.11], [1.02, 5.79, 20.97], [0.71, 8.83, 21.07]], "largest_force_eV_per_A": 0.079}, "notes_on_the_results": {"warnings": ["NdSb has few states at its Fermi level, which its faces, strain or doping can therefore move, and it's calculated without spin–orbit coupling."]}, "run_times": ["structure search with the learned potential PET-MAD and D3 (192 atoms): 302 s on 16 vCPUs (AMD EPYC).", "r²SCAN+rVV10 relaxation of a slab in our DFT code, 3 runs (64 to 192 atoms): 172 to 1,502 s each on 16 vCPUs (AMD EPYC, Intel Xeon).", "r²SCAN+rVV10 single point of a slab in our DFT code (192 atoms): 718 s on 60 vCPUs (Intel Xeon).", "r²SCAN+rVV10 single point of a slab in our DFT code, 2 runs (64 to 128 atoms): 83 to 287 s each on 16 vCPUs (AMD EPYC, Intel Xeon)."]}